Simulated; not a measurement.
{"formula": "CrSn2F11", "space_group": "Iba2", "property": "a calculation that gave no result", "of": {"calculation": "magnetocrystalline anisotropy", "settings": {"functional": "r2SCAN", "self-consistent": false}}, "method": {"name": "magnetocrystalline anisotropy, for the crystal as relaxed in r²SCAN+U (U = 1 eV on Cr)", "program": "dft"}, "notes": ["The remaining notes are on the crystal's structure and ground state.", "In our tests on five chlorides and bromides, the gap in r²SCAN with a U was up to 1.5 eV too narrow. We have tested no fluoride, whose gap may be several eV too narrow.", "r²SCAN+U can choose the wrong magnetic order, or give one to a crystal that really has none."], "caution": "The crystal's structure or ground state is in some doubt; see the notes after the results.", "structure": {"cell": {"a": 7.699, "b": 8.966, "c": 9.552}, "sites": [["Cr", "4a", 0, 0, 0], ["Sn", "8c", 0.1265, 0.3143, 0.2291], ["F", "4b", 0, 0.5, 0.1473], ["F", "8c", 0.0936, 0.1174, 0.3483], ["F", "8c", 0.0971, 0.2028, 0.052], ["F", "8c", 0.1361, 0.2883, 0.7578], ["F", "8c", 0.161, 0.4191, 0.3985], ["F", "8c", 0.1822, 0.0633, 0.6221]], "relaxed_in": "r²SCAN+U (U = 1 eV on Cr)", "starting_structure": "a calculated one from the Alexandria database"}, "ground_state": {"method": "r²SCAN+U", "program": "dft", "energy_above_hull_meV_per_atom": 89, "magnetic_order": "ferromagnetic", "kind_of_order_is_decided_in_this_method": false}, "notes_on_the_results": {"notes": ["The anisotropy is not settled, since the spins' response to spin–orbit coupling comes out unstable in second variation. Self-consistent runs, which don't need that response, weren't made. An unstable response may be the method's fault, or the calculated collinear order may be no minimum.", "The remaining notes are on the crystal's structure and ground state.", "The crystal's relaxation moved far from the starting structure.", "The crystal's relaxation began in space group Ibam with 28 atoms in the primitive cell, and didn't keep that symmetry.", "The magnetic order is undecided, since the lowest states are too close to rank with confidence.", "The gap depends on the order: in r²SCAN+U and on the same k-points, another state, with opposed spins and no net moment, has a gap that is 0.13 eV wider."]}, "run_times": {"this_calculation": ["r²SCAN single point with force-theorem magnetic anisotropy, stopped by an error, 3 runs (28 atoms, 3×3×3 k-mesh, spin-polarised): 88 s to 1.7 min each on 16 vCPUs (Intel Xeon), summing to 4.6 min.", "r²SCAN single point (28 atoms, 3×3×3 k-mesh, spin-polarised): 82 s on 4 vCPUs (Intel Xeon).", "pymatgen, Ewald sums of magnetic dipoles: 1 s on 4 vCPUs (AMD EPYC).", "Together these used 79 vCPU-minutes."]}}